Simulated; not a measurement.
{"formula": "Sc5TiCu6", "space_group": "Immm", "property": "pair of antisites", "of": {"defect": "Sc and Ti on each other's sites", "charge": 0}, "method": {"name": "r²SCAN supercell, relaxed in a fixed cell", "program": "dft", "known_error": "It wasn't checked against measurement; in our tests larger cells changed it by up to 0.52 eV, and may change it by more where the two atoms aren't neighbours or leave their sites."}, "notes": ["Two nearby atoms of unlike elements, from among Cu, Sc and Ti, were exchanged in a supercell of 60 atoms that repeats every 10.1 Å, and all atoms were relaxed in the fixed cell.", "An element's sites are numbered in the order in which the structure lists them."], "structure": {"cell": {"a": 4.53, "b": 6.439, "c": 13.563}, "sites": [["Sc", "2a", 0, 0, 0], ["Sc", "4i", 0, 0, 0.3258], ["Sc", "4j", 0.5, 0, 0.1621], ["Ti", "2d", 0.5, 0, 0.5], ["Cu", "4h", 0, 0.2153, 0.5], ["Cu", "8l", 0, 0.2724, 0.1583]], "relaxed_in": "r²SCAN", "starting_structure": "a calculated one from the Alexandria database"}, "values": {"energy_to_exchange_two_nearby_atoms_eV": -0.05}, "ground_state": {"method": "r²SCAN", "program": "dft", "energy_above_hull_meV_per_atom": 25, "magnetic_order": "none"}, "notes_on_the_results": {"notes": ["The cheapest pair is Sc2–Ti (3.27 Å), whose exchange takes −0.05 eV. Since that is below zero, the crystal is lower with some atoms exchanged than in this order.", "The mean distance to the atoms that were nearest to each site goes from 2.76 to 2.61 Å with Ti on Sc2's site (8 Cu, which end at 2.54 to 2.73 Å) and from 2.63 to 2.78 Å with Sc on Ti's site (8 Cu). The only distance that shortens by 0.4 Å or more, to under 3.6 Å, is Cu–Cu, from 3.38 to 2.95 Å.", "A learned potential (PET-OMat) gave DFT its first guesses, and found no other low minimum by pushing the atoms around this pair, leaving aside any in which it goes back. Also relaxed: Sc1–Ti (3.22 Å), 0.05 eV higher; Sc3–Ti (4.58 Å), 0.15 eV higher; Sc3–Ti (4.51 Å), 0.22 eV higher. Part of that comparison is only on the relaxation's coarser k-points. Further pairs were relaxed only with that potential, which puts Cu1–Ti (2.66 Å), Cu2–Ti (2.60 Å), Cu1–Sc2 (2.74 Å) and 7 more higher, though it can misrank them."]}, "run_times": {"this_property": ["The learned potential PET-OMat, relaxations of a supercell with an antisite pair (60 atoms, 14 defect positions): 36 s on 16 vCPUs (AMD EPYC).", "r²SCAN relaxation in a fixed cell, 6 runs (60 atoms, 18 k-points): from 1.7 min (5 steps) to 13 min (spin-polarised, 9 steps) on 16 vCPUs (Intel Xeon), summing to 26 min.", "r²SCAN single point, 8 runs: from 21 s (12 atoms, 720 k-points) to 9.4 min (60 atoms, 144 k-points) on 16 vCPUs (Intel Xeon), summing to 42 min.", "r²SCAN single point (12 atoms, 90 k-points): 26 s on 4 vCPUs (Intel Xeon).", "Together these used 18 vCPU-hours.", "Its runs, timed or not, include those on the perfect crystal."]}}